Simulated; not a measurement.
{"material": "amorphous SiO₂/largely crystalline HfO₂ with an oxide layer of 75% Pr and 25% Sr", "family": "dipole layers between amorphous silica and largely crystalline hafnia", "design": {"dopant": "Sr", "codopant": "Pr", "share": 75}, "added_cations_1e14_per_cm2": {"Pr": 5.44, "Sr": 1.81}, "method": "Learned potentials made this structure. NEP89 quenched the two films, and PET-MAD relaxed them, and then, with every mass set to 25 u, melted the middle of the stack at 5000 K, held it at 3200 K for 4.5 ps, cooled it to 1400 K in 9 ps and then to 100 K, and relaxed it. r²SCAN in our DFT code at 500 eV (PAW, Γ point, dipole correction) then relaxed it for up to 12 steps, towards 0.12 eV/Å. Atoms tagged 0 stayed where the potentials put them, and those tagged 2 moved as one body. The undoped stacks' and crystalline oxides' values were calculated beforehand in our DFT code, with the same PAW files. A threshold shift is the vacuum step of a blank, which is the same stack with a layer of HfO₂, less this stack's. The learned potential is poor for open 4f shells, so it melted La in place of Pr, and only the DFT relaxation tells the two apart. There Pr is trivalent, with its 4f electrons held in the core, so their levels are left out of the gap.", "check_against_measurements": "This method missed its check: for six elements, differences between mean shifts were 0.32 V off, where 0.25 was allowed and predicting no change gives 0.44. That supports a large change's direction, and not its size. The other quantities are unchecked. No measured shift was compared for Pr. Measured with Sr alone, in other stacks: the most negative of five caps of unknown dose (Kirsch et al., Applied Physics Letters, 2008), whose shifts were 0.25 to 0.6 V in size (Sivasubramani et al., VLSI Symposium 2007).", "limits": "There is no silicon channel, gate metal or fixed charge, and the layer was put at the interface by hand. The potentials have no explicit long-range electrostatics. PET-MAD's energies favour large dipoles more than r²SCAN's do, so it probably exaggerates differences between layers. The slab's free faces can set its gap. The melt's height is fixed by an assumed volume for each oxide, which the added thickness mostly repeats.", "note": "This is one small glass. Its step scatters from glass to glass by 0.6 to 1.2 V, depending on the layer, so only the mean of many is a prediction. A state's shares are as our DFT code divides it among the atoms, and another division would give other shares.", "caution": "Some of these results are doubtful; see the notes after them.", "zero_of_the_shifts": "The blank only adds HfO₂ to HfO₂, which should shift nothing, yet its vacuum step lies 0.26 ± 0.05 V from that of the stack with no layer, for an unknown cause. So the zero of these shifts is unsure by about that much, and those from the blank were mostly more negative than the measured ones.", "threshold_shift_of_all_cells_V": {"mean": -0.801, "standard_error": 0.067, "cells": 128, "mean_from_the_stack_with_no_layer": -0.536}, "r2SCAN": {"vacuum_step_hafnia_less_silica_eV": -0.407, "slab_gap_eV": 3.865, "highest_filled_state_shares": {"O": 0.95, "Si": 0.0, "Hf": 0.05, "Sr": 0.0, "Pr": 0.01}, "lowest_empty_state_shares": {"O": 0.53, "Si": 0.04, "Hf": 0.08, "Sr": 0.02, "Pr": 0.33}, "threshold_shift_V": -0.684, "largest_force_left_eV_per_angstrom": 0.094, "dopants": {"Pr": {"effective_coordination_number": 5.65, "oxygen_bond_angstrom": 2.416, "share_of_its_oxygens_on_Si": 0.5, "share_of_its_oxygens_on_Hf": 0.66}, "Sr": {"effective_coordination_number": 6.06, "oxygen_bond_angstrom": 2.579, "share_of_its_oxygens_on_Si": 0.54, "share_of_its_oxygens_on_Hf": 0.46}}, "Si_O_Si_bridges": 39, "oxygens_on_one_Si": 18, "O_O_bonds": 0}, "structure_from_the_learned_potentials": {"cell_angstrom": [10.5, 10.5, 29.0], "elements": "O O O Si O O Si Si O O O O O O Si O O Si Si O O O Si O O Si Si Si Si O O O Si Si O O O O O O O O O Si O Si O O O O O O Si Si Si O Si O Si O Si O O Si O Si Si O O O O O O O Hf Hf O O O Hf O O O Hf O Hf Hf O O O O Hf O Hf O O Hf O Hf O Hf O O Hf O Hf O O O O O O Hf O O O O Hf Hf Hf O O O O O Hf O Hf O O O Hf Hf Hf O O Hf O Hf O O O O O Sr Pr O O Pr O O O Pr O O O Pr Pr Sr O Pr O O", "tags": "0101010001001100011110011111000000101000011100110011001110000000111100112121111221111222211111112111122221221222211122112221111212112112212211211111111111111111111", "positions_angstrom": [[1.491, 1.993, 8.639], [1.986, 3.972, 10.17], [9.067, 2.102, 5.133], [6.173, 3.43, 13.549], [9.126, 8.83, 7.291], [9.82, 8.743, 13.765], [10.117, 4.784, 8.015], [3.852, 3.66, 6.302], [1.049, 8.034, 7.357], [5.229, 8.602, 9.876], [8.272, 7.332, 5.29], [5.706, 0.946, 7.86], [7.269, 2.105, 9.611], [0.401, 10.097, 8.82], [5.2, 6.271, 6.917], [8.322, 10.027, 5.095], [3.523, 3.583, 7.862], [1.318, 0.624, 9.652], [10.293, 7.332, 13.16], [0.842, 4.827, 12.124], [7.59, 8.149, 11.104], [2.605, 4.09, 5.39], [10.39, 8.672, 8.293], [2.769, 0.186, 10.12], [9.345, 6.636, 11.992], [0.86, 1.331, 12.606], [6.558, 9.222, 10.544], [0.433, 4.17, 10.7], [1.323, 4.971, 5.764], [8.034, 4.657, 5.487], [4.728, 7.453, 5.911], [4.507, 6.543, 8.364], [7.152, 0.854, 8.611], [3.943, 8.838, 6.207], [2.822, 7.733, 10.176], [4.949, 4.838, 6.212], [10.271, 5.097, 9.557], [9.481, 3.463, 7.311], [6.614, 1.457, 5.414], [8.233, 0.871, 7.392], [0.058, 4.29, 5.025], [7.432, 9.989, 9.397], [3.463, 6.118, 12.112], [3.982, 7.963, 9.064], [1.112, 4.947, 7.392], [1.286, 8.006, 5.745], [0.44, 0.77, 11.09], [4.117, 2.701, 10.092], [4.82, 10.1, 5.78], [6.773, 6.34, 7.178], [9.771, 3.158, 11.063], [7.754, 5.797, 10.072], [9.26, 3.594, 5.694], [5.319, 1.043, 6.27], [2.796, 2.961, 9.158], [6.588, 2.376, 14.722], [2.791, 9.76, 13.867], [9.29, 6.03, 7.375], [9.034, 8.709, 5.666], [0.013, 8.662, 5.017], [8.076, 6.075, 6.294], [2.578, 8.879, 5.356], [1.52, 6.485, 5.267], [8.101, 0.973, 5.769], [7.189, 3.229, 12.265], [2.72, 7.518, 11.813], [8.664, 7.053, 10.546], [9.768, 7.808, 9.569], [3.565, 8.89, 7.786], [4.25, 2.17, 5.874], [6.259, 10.335, 11.65], [1.352, 0.038, 13.541], [6.935, 5.329, 23.277], [7.612, 6.587, 16.119], [4.223, 5.566, 23.377], [0.577, 9.119, 18.541], [8.867, 0.28, 15.706], [6.796, 7.319, 19.38], [8.953, 3.995, 15.708], [4.34, 1.664, 23.416], [8.247, 0.215, 23.419], [9.067, 2.182, 18.07], [6.659, 3.693, 19.861], [0.036, 9.724, 15.409], [6.408, 0.271, 19.786], [7.005, 7.257, 22.59], [1.441, 3.522, 21.808], [5.302, 7.279, 23.81], [0.021, 3.446, 23.396], [3.844, 6.386, 15.309], [0.87, 0.212, 17.122], [2.799, 4.255, 12.588], [9.075, 9.076, 18.747], [2.726, 4.667, 16.267], [8.28, 1.43, 21.059], [2.511, 8.445, 18.151], [9.598, 9.037, 23.212], [5.262, 7.163, 17.281], [1.176, 5.582, 19.079], [3.342, 8.872, 12.581], [7.486, 1.922, 19.263], [8.064, 8.015, 23.983], [8.35, 6.139, 21.446], [9.213, 5.066, 22.97], [5.73, 1.913, 21.983], [5.747, 5.789, 15.763], [2.754, 2.073, 22.335], [4.934, 5.353, 21.562], [2.541, 6.144, 20.448], [2.369, 4.979, 22.814], [3.018, 10.455, 23.576], [8.522, 8.97, 21.501], [6.425, 3.835, 21.828], [0.875, 5.203, 16.938], [3.355, 9.514, 21.286], [1.554, 3.532, 19.554], [10.296, 6.726, 23.456], [4.213, 8.893, 23.046], [3.562, 8.039, 16.56], [8.269, 2.11, 16.235], [4.67, 3.614, 23.891], [5.531, 10.474, 23.536], [8.058, 3.253, 22.875], [10.078, 1.874, 13.402], [9.439, 5.979, 18.443], [1.697, 1.754, 18.395], [2.244, 4.324, 14.378], [9.425, 1.758, 22.753], [2.27, 8.904, 15.131], [0.246, 0.309, 23.364], [2.98, 5.777, 17.981], [9.529, 5.957, 16.4], [6.867, 0.073, 21.911], [8.713, 7.384, 19.803], [2.15, 2.26, 12.375], [2.916, 7.307, 23.272], [1.727, 0.177, 21.843], [4.675, 3.273, 12.903], [1.333, 6.784, 22.065], [5.838, 8.728, 21.643], [0.405, 1.814, 21.354], [0.144, 5.096, 21.334], [0.875, 8.753, 22.179], [4.724, 9.672, 16.745], [8.456, 1.115, 11.582], [4.4, 9.733, 19.333], [3.888, 0.395, 14.108], [3.565, 1.225, 18.538], [9.334, 4.212, 13.319], [6.407, 4.959, 14.027], [1.367, 0.077, 19.72], [0.434, 7.464, 19.859], [4.898, 5.808, 19.243], [2.426, 2.726, 16.754], [10.183, 6.226, 14.363], [1.215, 7.54, 12.394], [4.233, 0.948, 11.686], [6.357, 4.092, 10.197], [7.214, 8.837, 17.171], [6.654, 1.643, 17.346], [4.549, 1.548, 16.239], [4.884, 4.24, 16.617], [10.325, 8.15, 16.574]]}, "structure_after_r2SCAN": {"cell_angstrom": [10.5, 10.5, 29.0], "elements": "O O O Si O O Si Si O O O O O O Si O O Si Si O O O Si O O Si Si Si Si O O O Si Si O O O O O O O O O Si O Si O O O O O O Si Si Si O Si O Si O Si O O Si O Si Si O O O O O O O Hf Hf O O O Hf O O O Hf O Hf Hf O O O O Hf O Hf O O Hf O Hf O Hf O O Hf O Hf O O O O O O Hf O O O O Hf Hf Hf O O O O O Hf O Hf O O O Hf Hf Hf O O Hf O Hf O O O O O Sr Pr O O Pr O O O Pr O O O Pr Pr Sr O Pr O O", "tags": "0101010001001100011110011111000000101000011100110011001110000000111100112121111221111222211111112111122221221222211122112221111212112112212211211111111111111111111", "positions_angstrom": [[1.491, 1.993, 8.639], [2.044, 3.967, 10.14], [9.067, 2.102, 5.133], [6.285, 3.345, 13.478], [9.126, 8.83, 7.291], [9.904, 8.674, 13.679], [10.117, 4.784, 8.015], [3.852, 3.66, 6.302], [1.049, 8.034, 7.357], [5.232, 8.592, 9.884], [8.272, 7.332, 5.29], [5.706, 0.946, 7.86], [7.272, 2.077, 9.634], [0.396, 10.101, 8.81], [5.2, 6.271, 6.917], [8.322, 10.027, 5.095], [3.523, 3.583, 7.862], [1.346, 0.604, 9.635], [10.36, 7.261, 13.085], [0.925, 4.753, 12.109], [7.614, 8.107, 11.069], [2.605, 4.09, 5.39], [10.39, 8.672, 8.293], [2.814, 0.164, 10.033], [9.384, 6.558, 11.941], [0.957, 1.278, 12.608], [6.586, 9.191, 10.528], [0.49, 4.132, 10.673], [1.323, 4.971, 5.764], [8.034, 4.657, 5.487], [4.728, 7.453, 5.911], [4.507, 6.543, 8.364], [7.152, 0.854, 8.611], [3.943, 8.838, 6.207], [2.808, 7.717, 10.121], [4.949, 4.838, 6.212], [10.296, 5.076, 9.56], [9.481, 3.463, 7.311], [6.614, 1.457, 5.414], [8.233, 0.871, 7.392], [0.058, 4.29, 5.025], [7.426, 9.964, 9.358], [3.557, 6.077, 11.999], [3.991, 7.963, 9.052], [1.112, 4.947, 7.392], [1.286, 8.006, 5.745], [0.522, 0.695, 11.105], [4.144, 2.669, 10.07], [4.82, 10.1, 5.78], [6.773, 6.34, 7.178], [9.882, 3.064, 11.011], [7.756, 5.748, 10.033], [9.26, 3.594, 5.694], [5.319, 1.043, 6.27], [2.822, 2.925, 9.143], [6.582, 2.239, 14.616], [2.907, 9.684, 13.817], [9.29, 6.03, 7.375], [9.034, 8.709, 5.666], [0.013, 8.662, 5.017], [8.076, 6.075, 6.294], [2.578, 8.879, 5.356], [1.52, 6.485, 5.267], [8.101, 0.973, 5.769], [7.387, 3.18, 12.259], [2.778, 7.469, 11.746], [8.67, 6.989, 10.511], [9.778, 7.785, 9.555], [3.565, 8.89, 7.786], [4.25, 2.17, 5.874], [6.31, 10.311, 11.634], [1.459, -0.027, 13.523], [7.121, 5.297, 23.107], [7.79, 6.514, 16.028], [4.409, 5.534, 23.207], [0.737, 9.062, 18.442], [8.974, 0.128, 15.621], [6.884, 7.189, 19.324], [9.043, 3.905, 15.581], [4.526, 1.631, 23.246], [8.433, 0.182, 23.249], [9.223, 2.11, 17.899], [6.781, 3.645, 19.679], [0.187, 9.624, 15.334], [6.607, 0.222, 19.625], [7.19, 7.224, 22.42], [1.627, 3.49, 21.637], [5.487, 7.247, 23.64], [0.207, 3.414, 23.226], [4.051, 6.282, 15.198], [1.016, 0.158, 16.964], [2.908, 4.204, 12.464], [9.196, 8.998, 18.555], [2.883, 4.572, 16.186], [8.462, 1.415, 20.881], [2.688, 8.523, 18.094], [9.783, 9.004, 23.042], [5.433, 7.12, 17.209], [1.264, 5.506, 18.934], [3.413, 8.826, 12.494], [7.642, 1.875, 19.11], [8.249, 7.982, 23.813], [8.536, 6.107, 21.276], [9.399, 5.034, 22.8], [5.916, 1.88, 21.813], [5.908, 5.722, 15.74], [2.94, 2.04, 22.164], [5.119, 5.321, 21.392], [2.715, 6.041, 20.236], [2.555, 4.946, 22.644], [3.204, 10.423, 23.406], [8.708, 8.938, 21.331], [6.611, 3.802, 21.658], [0.981, 4.949, 16.833], [3.517, 9.467, 21.109], [1.775, 3.472, 19.363], [10.482, 6.694, 23.286], [4.398, 8.861, 22.876], [3.664, 7.875, 16.522], [8.42, 1.99, 16.104], [4.856, 3.581, 23.721], [5.717, 10.442, 23.366], [8.244, 3.221, 22.705], [10.182, 1.839, 13.406], [9.598, 5.9, 18.33], [1.887, 1.663, 18.259], [2.494, 4.273, 14.278], [9.61, 1.726, 22.583], [2.425, 8.791, 15.058], [0.431, 0.276, 23.194], [3.013, 5.981, 17.695], [9.684, 5.845, 16.303], [7.053, 0.041, 21.74], [8.818, 7.343, 19.632], [2.255, 2.191, 12.348], [3.102, 7.274, 23.102], [1.912, 0.144, 21.673], [4.868, 3.251, 12.628], [1.519, 6.751, 21.895], [6.024, 8.695, 21.473], [0.585, 1.797, 21.19], [0.327, 5.047, 21.136], [1.061, 8.72, 22.009], [4.863, 9.553, 16.629], [8.546, 1.045, 11.566], [4.671, 9.558, 19.197], [3.998, 0.333, 14.015], [3.732, 1.074, 18.444], [9.414, 4.163, 13.258], [6.509, 4.854, 13.995], [1.428, 0.061, 19.58], [0.578, 7.408, 19.721], [5.007, 5.62, 19.057], [2.674, 2.617, 16.613], [10.298, 6.15, 14.281], [1.282, 7.458, 12.324], [4.268, 0.876, 11.627], [6.322, 4.015, 10.332], [7.388, 8.834, 16.922], [6.816, 1.55, 17.197], [4.691, 1.355, 16.179], [5.034, 4.264, 16.75], [10.546, 8.027, 16.474]]}, "notes_on_the_results": {"known_limit": "Where our DFT code holds a lanthanide's 4f shell in the core, it uses pslibrary's PAW files with an added f projector. That projector was set by agreement with VASP, so a repeat in VASP isn't wholly independent. "}, "run_times": ["melt and quench of 2 cells with the learned potential PET-MAD, 64 runs (163 atoms): 2,326 to 5,967 s each on 4 vCPUs (AMD EPYC, Intel Xeon).", "r²SCAN relaxation in our DFT code, 128 runs (163 atoms): 181 to 1,067 s each on 16 vCPUs (AMD EPYC, Intel Xeon).", "HSE06 single point in our DFT code, 4 runs (163 atoms): 485 to 1,467 s each on 16 vCPUs (AMD EPYC, Intel Xeon)."]}